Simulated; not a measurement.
{"film": "amorphous Ga–Zn oxide (Ga:Zn = 1:1)", "defect": "an oxygen vacancy", "method": "Plane-wave PAW DFT in VASP 6.6.1, with the potentials In_d, Ga_d_GW, Zn, O and H, at 450 eV, in a periodic amorphous cell of about 72 metal atoms, made self-consistent at the one k-point (¼, ¼, ¼). Each run begins with a rough one in PBEsol, which in a charged cell gives a BRMIX warning, as it starts from neutral atoms. Every run is a single point at a structure that r²SCAN relaxed in our DFT code, in a cell that a learned potential had quenched. A defect's structure is a minimum from a search about one site. It needn't be the lowest there, nor its charge the stable one. The cell has one defect for about 100 O, and a uniform background cancels any charge. Its O are matched to the perfect film's by the least movement, which also names any vacant site, and a distance from the defect is from the nearest of that site and its H. r²SCAN and LAK are meta-GGAs, and HSE06 is a screened hybrid. A quadrupole coupling, as NMR sees it, is C_Q = eQV_zz/h, where V_zz is the largest principal value in size of the electric field gradient at the nucleus, with the atoms at rest and no spin. η is that tensor's asymmetry, from 0 to 1, and near 1 the sign of C_Q means little. Q is 2.85783 for ²H, −25.58 for ¹⁷O, 772 for ¹¹⁵In, 107 for ⁷¹Ga and 122 for ⁶⁷Zn, in mb (Pyykkö, Mol. Phys. 116, 1328, 2018), the last good to 8%. The cores are frozen, so their polarisation is left out. The atoms described are any H, any hydroxyl's O, the nearest metal to any H on metal and, where electrons are trapped, the nearby metal or pair of metals whose spheres gain most s electrons in r²SCAN. Beside an H, those must also match the metals that hold the electrons in our DFT code. If that leaves no O or no metal, the most changed one is added, which is that within 4 Å whose 1s level the defect moves most, up or down. In, Ga and Zn count as bonded to O within 2.65, 2.35 and 2.5 Å, and to H within 2.45, 2.2 and 2.25, and H to O within 1.3.", "film's_making": "The film is modelled by 8 cubic, periodic and stoichiometric cells of 162 atoms, with no surface and no hydrogen of their own. A learned potential cooled each from a melt, at 10 K/ps from 1,900 to 700 K, at no pressure. r²SCAN relaxed the cells to zero pressure, though a cube keeps a shear stress of about 1 GPa, and aged them: it put a vacancy (neutral, and +2) or a proton at each O, or a hydride beside each metal atom, relaxed, undid that and relaxed again, and kept any form that was over 0.04 eV lower with no O–O or metal–metal bond. A wider search can still find lower ones. A sputtered or ALD film isn't made so, and its structure may differ.", "known_errors": "Against PySCF's r²SCAN with all electrons in 11 small molecules, the gradients at In, Ga and Zn were on average 10 to 12% too small with the usual potentials, and 2 to 4% with semicore ones, which free the next s and p shells. With either they were about 4% too small at O, and 3% too large at H. In four cells of amorphous InGaZnO₄, semicore potentials raised In's by 10%, Ga's by 9% and Zn's by 4%. No value here is corrected for that. In five defects' cells with the usual potentials, a cutoff of 600 eV or four k-points moved an element's in r²SCAN by under 1% on average. No larger cell was tried, and no second code has repeated a film.", "lab_check": "Against seven measured couplings of Zn, Ga and O in crystalline oxides and hydroxides, r²SCAN's median miss was 20%, which misses our bar of 15%, LAK's 20% and HSE06's 18%. r²SCAN's were 20 to 26% too small at three Ga, 43% at the one Zn, and up to 17% too large at three O. With semicore potentials, which we tried afterwards, its median miss was 18%. We found none at In or H, or in a film.", "series": "Quadrupole couplings: oxygen vacancies in amorphous Ga–Zn oxide (Ga:Zn = 1:1)", "cell": {"name": "cell 5, site 85", "atoms_with_no_defect": "Ga36 Zn36 O90", "side_Å": 12.7, "film's_density_g/cm³": 5.17}, "charge": "+2", "metals_about_the_vacant_site_in_the_perfect_film": "Ga2Zn", "atoms_within_4_Å_of_the_defect_or_described_below,_by_their_numbers_in_this_cell,_xyz_in_Å": "the vacant site: 0.00 0.00 0.00; Zn 58: -0.51 0.20 1.51; O 143: 1.10 -1.62 -0.45; O 103: 1.28 0.94 1.26; Ga 28: 2.15 -0.24 0.14; O 127: -2.29 0.10 0.58; Ga 9: 0.20 -1.59 -2.09; O 74: 0.12 -1.56 2.26; O 72: -1.41 -0.75 -2.27; O 145: -1.65 2.06 -1.56; O 117: -1.26 -2.84 0.21; Zn 64: -0.68 1.00 -2.91; O 86: 0.99 -0.19 -2.98; Ga 5: 0.44 -3.05 1.05; Ga 7: -2.68 -1.79 0.52; Ga 34: -3.01 1.16 -0.80; O 138: 3.19 0.62 -1.24; O 130: 1.40 3.16 -0.94; O 124: -1.47 1.00 3.12; Zn 54: -0.43 3.45 -1.16; Ga 14: 2.05 1.80 2.79; O 153: 3.78 -1.05 0.65", "about_this_form": ["The film doesn't go back once this defect is undone, so its changes include a lasting rearrangement."], "nuclei": [{"nucleus": "¹⁷O of atom 143", "is": "the most changed O within 4 Å", "neighbours_(and_how_many_O_each_metal_has)": "Ga at 1.83 Å (4 O), Ga at 1.87 Å (4 O), Ga at 2.18 Å (6 O)", "from_the_defect_Å": 2.01, "in_the_perfect_film": "Ga at 1.85 Å (5 O), Ga at 1.97 Å (5 O), Zn at 2.00 Å (5 O)", "moved_from_there_Å": 1.0, "in_the_perfect_film_in_r²SCAN": {"C_Q_MHz": -3.97, "η": 0.98}, "C_Q_MHz": {"r²SCAN": 4.85, "LAK": 4.53, "HSE06": 5.05}, "η": {"r²SCAN": 0.76, "LAK": 0.77, "HSE06": 0.76}}, {"nucleus": "⁶⁷Zn of atom 58", "is": "the most changed metal within 4 Å", "neighbours": "O at 1.96, 2.01, 2.02 and 2.03 Å; nearest metal Zn at 2.80 Å", "from_the_defect_Å": 1.61, "in_the_perfect_film": "O at 1.93, 1.96, 2.04, 2.27 and 2.28 Å; nearest metal Zn at 2.69 Å", "moved_from_there_Å": 0.77, "in_the_perfect_film_in_r²SCAN": {"C_Q_MHz": 20.1, "η": 0.51}, "C_Q_MHz": {"r²SCAN": -16.4, "LAK": -16.6, "HSE06": -17.0}, "η": {"r²SCAN": 0.55, "LAK": 0.56, "HSE06": 0.54}}], "other_atoms_within_4_Å": {"columns": "the atom (and its neighbours), its distance from the defect in Å, C_Q in MHz in the perfect film in r²SCAN, the same here in r²SCAN, LAK and HSE06, and η here in r²SCAN", "rows": ["O 103 (Ga2Zn, was Ga2Zn2) 2.03 3.59 5.63 5.37 5.76 0.59", "Ga 28 (4 O) 2.16 -17.8 21.0 21.1 21.9 0.35", "O 127 (Ga2Zn2, was Ga2Zn) 2.37 4.92 3.49 3.34 3.57 0.73", "Ga 9 (4 O, was 5 O) 2.63 -17.2 15.2 15.2 15.9 0.67", "O 74 (GaZn3) 2.75 3.30 1.42 1.39 1.46 0.14", "O 72 (Ga2Zn) 2.78 5.06 4.53 4.21 4.70 0.68", "O 145 (GaZn2) 3.07 4.70 3.95 -3.64 -4.17 1.00", "O 117 (Ga2Zn, was Ga3Zn) 3.12 3.16 3.95 3.64 4.15 0.81", "Zn 64 (4 O) 3.15 32.4 41.4 42.2 41.8 0.28", "O 86 (Ga2Zn) 3.15 4.59 4.72 4.35 4.90 0.42", "Ga 5 (6 O, was 5 O) 3.26 16.7 20.8 21.1 21.4 0.48", "Ga 7 (4 O) 3.26 35.3 22.6 22.7 23.4 0.28", "Ga 34 (4 O) 3.32 15.8 -15.0 -15.0 -15.6 0.86", "O 138 (Ga3Zn) 3.47 3.70 2.47 2.37 2.56 0.13", "O 130 (Zn3, was GaZn2) 3.58 -3.87 4.89 4.65 4.98 0.86", "O 124 (GaZn3) 3.59 3.78 -1.93 -1.81 -2.08 0.93", "Zn 54 (4 O) 3.66 30.3 40.1 40.9 40.7 0.62", "Ga 14 (4 O) 3.90 15.8 -13.5 -13.5 -14.1 0.94", "O 153 (Ga3, was Ga2Zn) 3.98 5.71 4.80 4.49 4.95 0.17"]}, "run_times": ["r²SCAN ground state, with core levels and field gradients, in VASP, 2 runs (161 to 162 atoms): 594 to 818 s each on 16 vCPUs (AMD EPYC, Intel Xeon).", "LAK ground state, with core levels and field gradients, in VASP (161 atoms): 419 s on 16 vCPUs (AMD EPYC).", "HSE06 ground state, with core levels and field gradients, in VASP (161 atoms): 2,589 s on 16 vCPUs (Intel Xeon)."]}